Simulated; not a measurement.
{"formula": "PtBe5", "space_group": "F-43m", "property": "Bader charges", "method": {"name": "r²SCAN, with Bader's analysis of the density", "program": "our DFT code", "known_error": "In our tests on over 100 crystals, our DFT code's and VASP's mean charges of an element differed by 0.01 e in the median, and by about 0.3 e at most, in perchlorates, where our DFT code's match a calculation with all the electrons."}, "notes": ["Sites are numbered by element in the order of the structure's list, and are given only where an element's atoms differ by 0.05 e or more.", "A Bader charge is not an oxidation state: in a salt it's usually smaller, and in an alloy it also counts how the atoms share the space.", "Our own script averages the atoms' charges, and gives any maximum of the density on a bond between two like atoms of a non-metal or metalloid to those atoms.", "The values leave out spin–orbit coupling.", "The remaining notes are on the crystal's structure and ground state.", "In an intermetallic compound, boride, carbide or silicide of a transition metal, the gap in r²SCAN can be too wide as well as too narrow."], "values": {"mean_charges_e": {"Pt": -4.68, "Be": 1.52}, "charges_of_unlike_sites_e": {"Be1": 1.58, "Be2": 1.5}, "mean_basin_volumes_Å3": {"Pt": 31.9, "Be": 2.2}, "electrons_outside_the_atoms_per_formula_unit": 2.93}, "structure": {"cell": {"a": 5.961}, "sites": [["Pt", "4a", 0, 0, 0], ["Be", "4c", 0.25, 0.25, 0.25], ["Be", "16e", 0.6245, 0.6245, 0.6245]], "relaxed_in": "r²SCAN", "starting_structure": "a calculated one from the Materials Project"}, "ground_state": {"method": "r²SCAN", "program": "our DFT code", "energy_above_hull_meV_per_atom": 0, "magnetic_order": "none"}, "notes_on_the_results": {"notes": ["The density has maxima away from the nuclei, whose 2.93 electrons per formula unit belong to no atom.", "The basins leave out 19% of the cell, where the density is under 0.001 electrons per bohr³ or belongs to no atom."]}, "run_times": {"this_property": ["Our DFT code, r²SCAN single point with Bader charges (6 atoms, 9×9×9 k-mesh): 24 s on 4 vCPUs (AMD EPYC)."]}}